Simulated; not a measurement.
{"formula": "CaZnAsF", "space_group": "P4/nmm", "property": "relaxed structure and formation energy", "method": {"name": "r²SCAN", "program": "dft", "known_error": "On compounds other than oxides and halides in our tests, it missed measured formation enthalpies by 0.06 eV per atom and volumes by 1.6% on average. Its competing phases and elements may have used any of our builds. Put on one zero, their energies agreed within 0.13 meV per atom in nine of ten, but about one magnetic run in fifty ended in another state."}, "notes": ["A learned potential took the relaxation's first steps, and DFT finished it. No distortion of lower symmetry was looked for, except any that an order of spins or orbitals brings, so the crystal may be unstable against one.", "The hull is built from a list of measured and predicted phases of these elements, in the same method. Most of those were relaxed by a learned potential and then loosely by DFT, which in a few left the potential's cell as it was.", "The formation energy is relative to fcc Ca, hcp Zn, black As (not its usual form) and F₂ molecules.", "Our list of phases has no other structure of this formula, so none was compared.", "The gap in r²SCAN is typically 20 to 30% too narrow, by our tests."], "structure": {"origin_choice": 2, "cell": {"a": 3.972, "c": 8.783}, "sites": [["Ca", "2c", 0.25, 0.25, 0.3562], ["Zn", "2a", 0.75, 0.25, 0], ["As", "2c", 0.25, 0.25, 0.8196], ["F", "2b", 0.75, 0.25, 0.5]], "relaxed_in": "r²SCAN", "before_relaxation": {"source": "a calculated one from the Alexandria database", "space_group": "P4/nmm", "origin_choice": 2, "cell": {"a": 4.015, "c": 8.883}, "sites": [["Ca", "2c", 0.25, 0.25, 0.3553], ["Zn", "2a", 0.75, 0.25, 0], ["As", "2c", 0.25, 0.25, 0.8184], ["F", "2b", 0.75, 0.25, 0.5]]}}, "values": {"formation_energy_eV_per_atom": -2.067, "energy_above_hull_meV_per_atom": 29, "cohesive_energy_eV_per_atom": 3.89, "band_gap_eV": 1.49, "gap_is_direct": true, "least_direct_gap_eV": 1.49, "density_g_per_cm3": 4.78, "volume_Å3_per_atom": 17.32, "magnetic_order": "none", "dimensions_of_bonding": 3, "is_polar": false, "nearest_neighbours_Å": {"Ca–F": 2.35, "Zn–As": 2.54}, "neighbours": {"Ca": "4 F at 2.35 Å and 4 As at 3.20 Å [CaF₄As₄ square antiprism]", "Zn": "4 As at 2.54 Å and 4 Zn at 2.81 Å [ZnAs₄ tetrahedron, angles 103 to 113°]", "As": "4 Zn at 2.54 Å and 4 Ca at 3.20 Å", "F": "4 Ca at 2.35 Å"}, "shortest_distances_of_other_pairs_Å": {"Ca–Zn": 3.71, "Ca–Ca": 3.78}, "lowest_mixture_of_other_formulas": [{"formula": "CaZn2As2", "space_group": "P-3m1", "share_of_atoms": 0.625, "formation_energy_eV_per_atom": -0.806, "structure_is_from": "the Materials Project"}, {"formula": "CaF2", "space_group": "Fm-3m", "share_of_atoms": 0.375, "formation_energy_eV_per_atom": -4.245, "structure_is_from": "the Materials Project"}], "energy_above_that_mixture_meV_per_atom": 29}, "notes_on_the_results": {"notes": ["Through its 4 As and 4 F, Ca shares faces with 4 Ca, edges with 4 Ca and 4 Zn, and corners with 4 Ca and 8 Zn. Through its 4 As, Zn shares edges with 4 Ca and 4 Zn, and corners with 8 Ca and 4 Zn (Zn–As–Zn 103°).", "No moments survive from a start with parallel spins.", "The band gap is direct, at Γ."]}, "run_times": {"relaxation_and_ground_state": ["The learned potential PET-MAD, first guess at the structure, which DFT may not use (8 atoms): 11 s on 4 vCPUs (AMD EPYC).", "r²SCAN single point, 2 runs (8 atoms): 11 s (64 k-points, spin-polarised) and 13 s (294 k-points) on 4 vCPUs (AMD EPYC).", "r²SCAN relaxation (8 atoms, 64 k-points, 7 steps): 13 s on 4 vCPUs (AMD EPYC).", "r²SCAN single point with band energies, 2 runs (8 atoms, 64 k-points): 6 s (bands at 3 k-points) and 11 s (bands at 63 k-points) on 4 vCPUs (AMD EPYC).", "Together these used 4.3 vCPU-minutes."]}}